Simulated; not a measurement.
{"formula": "Pu2(CN2)3", "space_group": "C2/m", "property": "orbital make-up of the electronic states", "method": {"name": "r²SCAN, with Löwdin's projections of the states", "program": "our DFT code", "known_error": "In our tests on 61 crystals, our DFT code and VASP agreed within 0.05 eV on a centre and 1 point on a share nine times in ten, but another choice of orbitals often changes a share by 10 to 60% of itself, and typically moves a centre by 0.1 eV, or by 0.3 for an early metal's d and 0.7 for a metal's p."}, "notes": ["Our DFT code projects the states on free atoms' orbitals, made orthogonal by Löwdin's method, and our own script averages over energy, so counts and shares are approximate.", "A shell's centre is the mean energy of the middle 80% of its filled states, over all its element's atoms, and its marks are the means around their 10% and 90% points. Its count includes its share of the bonds, so a formally empty shell has one too.", "What a shell has below the lowest energy that is counted, as in the 2s bands of N, O and F, is left out, so its count can be short.", "Energies are from the valence-band top, and states are counted down to −12 eV. A shell may have gaps between its marks, so its centre is a mean and needn't be a level. Weight in a distant band can pull a mark far out, and the centre too.", "In reality the 5f states of Pu are much changed by spin–orbit coupling and by correlation, which are left out, so their figures are only a rough guide.", "The shares of the highest filled and the lowest empty state are means over any states that are degenerate with them. Those within 0.3 eV can differ, since a flatter band nearby can outweigh that state.", "The rest of the states lies in shells that aren't named, such as most elements' outer s, or in no orbital, as between the atoms. Most metals' empty p shells aren't projected on, so their neighbours' counts and shares take in part of that weight.", "The d shell of Pu is wide enough to take in part of the neighbours' states, so its weight in the filled states can be too high.", "The remaining notes are on the crystal's structure and ground state.", "A partly filled 5f shell has several states in r²SCAN, and a calculation can end in one that is up to 0.1 eV per atom above the lowest, with another gap and another ranking of the magnetic orders.", "r²SCAN puts the filled 5f levels of plutonium too high and the empty ones too low, so the real gap may be much wider than r²SCAN's.", "r²SCAN can choose the wrong magnetic order, or give one to a crystal that really has none."], "caution": "The crystal's structure or ground state is in some doubt; see the notes after the results.", "values": {"filled_shells": {"Pu 6d": {"electrons_per_atom": 1.3, "centre_eV": -5.89, "lower_mark_eV": -8.2, "upper_mark_eV": -2.7}, "Pu 5f": {"electrons_per_atom": 5.2, "centre_eV": -1.02, "lower_mark_eV": -2.7, "upper_mark_eV": -0.4}, "C 2p": {"electrons_per_atom": 1.9, "centre_eV": -6.66, "lower_mark_eV": -7.7, "upper_mark_eV": -5.5}, "N 2p": {"electrons_per_atom": 3.8, "centre_eV": -5.2, "lower_mark_eV": -7.9, "upper_mark_eV": -2.4}}, "shares_within_0.3_eV_of_the_valence_band_top_percent": {"Pu 5f": 90, "N 2p": 6, "Pu 6d": 2, "C 2p": 1, "the rest": 1}, "shares_within_0.3_eV_of_the_conduction_band_bottom_percent": {"Pu 5f": 91, "N 2p": 3, "Pu 6d": 3, "C 2p": 2, "the rest": 1}, "shares_of_the_highest_filled_state_percent": {"Pu 5f": 84, "N 2p": 13, "Pu 6d": 2, "the rest": 1}, "shares_of_the_lowest_empty_state_percent": {"Pu 5f": 91, "C 2p": 4, "Pu 6d": 3, "N 2p": 1, "the rest": 1}}, "structure": {"cell": {"a": 14.727, "b": 3.954, "c": 5.304, "beta": 96.78}, "sites": [["Pu", "4i", 0.1352, 0, 0.5759], ["C", "2a", 0, 0, 0], ["C", "4i", 0.3312, 0, 0.9059], ["N", "4i", 0.0112, 0, 0.2325], ["N", "4i", 0.3138, 0, 0.6714], ["N", "4i", 0.3449, 0, 0.1358]], "relaxed_in": "r²SCAN", "starting_structure": "a calculated one, made by putting other elements into a structure from the Materials Project or the Crystallography Open Database and relaxing it with the learned potential PET-OMat"}, "ground_state": {"method": "r²SCAN", "program": "our DFT code", "energy_above_hull_meV_per_atom": 0, "magnetic_order": "antiferromagnetic", "kind_of_order_is_decided_in_this_method": false}, "notes_on_the_results": {"notes": ["The remaining notes are on the crystal's structure and ground state.", "The ground state's moments on plutonium are the spins alone, without the orbital moments that spin–orbit coupling brings. The real moments on plutonium, and their order, may be quite different, or they may vanish.", "The magnetic order is undecided, since the lowest states are too close to rank with confidence.", "The gap depends on the order: in r²SCAN and on the same k-points, another state, with a net moment of 10.0 μB per formula unit, has a gap that is 0.07 eV narrower."]}, "run_times": {"this_property": ["Our DFT code, r²SCAN single point with density of states (22 atoms, 144 k-points, 616-point k-mesh for the density of states, spin-polarised): 2.6 min on 16 vCPUs (Intel Xeon)."]}}